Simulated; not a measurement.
{"film": "amorphous In–Zn oxide (In:Zn = 1:3)", "defect": "an oxygen vacancy", "method": "Plane-wave PAW DFT in VASP 6.6.1, with the potentials In_d, Ga_d_GW, Zn, O and H, at 450 eV, in a periodic amorphous cell of about 72 metal atoms, made self-consistent at the one k-point (¼, ¼, ¼). Each run begins with a rough one in PBEsol, which in a charged cell gives a BRMIX warning, as it starts from neutral atoms. Every run is a single point at a structure that r²SCAN relaxed in our DFT code, in a cell that a learned potential had quenched. A defect's structure is a minimum from a search about one site. It needn't be the lowest there, nor its charge the stable one. The cell has one defect for about 100 O, and a uniform background cancels any charge. Its O are matched to the perfect film's by the least movement, which also names any vacant site, and a distance from the defect is from the nearest of that site and its H. r²SCAN and LAK are meta-GGAs, and HSE06 is a screened hybrid. A quadrupole coupling, as NMR sees it, is C_Q = eQV_zz/h, where V_zz is the largest principal value in size of the electric field gradient at the nucleus, with the atoms at rest and no spin. η is that tensor's asymmetry, from 0 to 1, and near 1 the sign of C_Q means little. Q is 2.85783 for ²H, −25.58 for ¹⁷O, 772 for ¹¹⁵In, 107 for ⁷¹Ga and 122 for ⁶⁷Zn, in mb (Pyykkö, Mol. Phys. 116, 1328, 2018), the last good to 8%. The cores are frozen, so their polarisation is left out. The atoms described are any H, any hydroxyl's O, the nearest metal to any H on metal and, where electrons are trapped, the nearby metal or pair of metals whose spheres gain most s electrons in r²SCAN. Beside an H, those must also match the metals that hold the electrons in our DFT code. If that leaves no O or no metal, the most changed one is added, which is that within 4 Å whose 1s level the defect moves most, up or down. In, Ga and Zn count as bonded to O within 2.65, 2.35 and 2.5 Å, and to H within 2.45, 2.2 and 2.25, and H to O within 1.3.", "film's_making": "The film is modelled by 7 cubic, periodic and stoichiometric cells of 153 atoms, with no surface and no hydrogen of their own. A learned potential cooled each from a melt, at 30 K/ps from 1,900 to 700 K, at no pressure. Most compositions were cooled more slowly, but those like this one then tend to crystallise. 3 more of this film's cells were dropped for beginning to crystallise. r²SCAN relaxed the cells to zero pressure, though a cube keeps a shear stress of about 1 GPa, and aged them: it put a vacancy (neutral, and +2) or a proton at each O, or a hydride beside each metal atom, relaxed, undid that and relaxed again, and kept any form that was over 0.04 eV lower with no O–O or metal–metal bond. A wider search can still find lower ones. A sputtered or ALD film isn't made so, and its structure may differ.", "known_errors": "Against PySCF's r²SCAN with all electrons in 11 small molecules, the gradients at In, Ga and Zn were on average 10 to 12% too small with the usual potentials, and 2 to 4% with semicore ones, which free the next s and p shells. With either they were about 4% too small at O, and 3% too large at H. In four cells of amorphous InGaZnO₄, semicore potentials raised In's by 10%, Ga's by 9% and Zn's by 4%. No value here is corrected for that. In five defects' cells with the usual potentials, a cutoff of 600 eV or four k-points moved an element's in r²SCAN by under 1% on average. No larger cell was tried, and no second code has repeated a film.", "lab_check": "Against seven measured couplings of Zn, Ga and O in crystalline oxides and hydroxides, r²SCAN's median miss was 20%, which misses our bar of 15%, LAK's 20% and HSE06's 18%. r²SCAN's were 20 to 26% too small at three Ga, 43% at the one Zn, and up to 17% too large at three O. With semicore potentials, which we tried afterwards, its median miss was 18%. We found none at In or H, or in a film.", "series": "Quadrupole couplings: oxygen vacancies in amorphous In–Zn oxide (In:Zn = 1:3)", "cell": {"name": "cell 5, site 93", "atoms_with_no_defect": "In18 Zn54 O81", "side_Å": 12.4, "film's_density_g/cm³": 6.03}, "charge": "0", "metals_about_the_vacant_site_in_the_perfect_film": "In2Zn", "atoms_within_4_Å_of_the_defect_or_described_below,_by_their_numbers_in_this_cell,_xyz_in_Å": "the vacant site: 0.00 0.00 0.00; Zn 30: -0.95 -0.63 0.31; In 7: 1.62 0.64 0.83; In 0: -0.06 0.34 -2.05; O 113: -1.96 0.97 0.99; O 132: -0.20 -2.11 1.47; O 82: -1.75 -1.98 -1.01; O 121: 2.70 0.51 -0.93; O 86: -1.20 2.32 -1.60; O 115: 1.43 2.79 0.06; Zn 41: -0.99 1.66 2.55; O 79: 1.01 1.59 2.60; Zn 52: 2.50 -1.45 -1.72; O 103: 1.70 -2.90 -0.73; Zn 21: -2.83 1.89 -0.58; Zn 34: -0.40 3.44 -0.24; In 11: -0.31 -3.50 -0.30; O 80: 1.17 -1.18 -3.14; Zn 51: 1.53 -1.99 2.52; O 94: 3.00 -0.67 1.93; Zn 69: 2.34 2.31 -1.69; O 120: -1.66 -0.29 3.39; O 140: 1.12 1.72 -3.20; Zn 20: -3.19 -0.04 2.10; Zn 45: -2.81 -0.90 -2.48; O 128: -1.44 -0.01 -3.67", "about_this_form": ["In r²SCAN this form's highest filled level lies 0.3 to 0.7 eV under the conduction edge. "], "nuclei": [{"nucleus": "¹⁷O of atom 113", "is": "the most changed O within 4 Å", "neighbours_(and_how_many_O_each_metal_has)": "Zn at 1.94 Å (4 O), Zn at 1.96 Å (4 O), Zn at 2.01 Å (4 O), Zn at 2.01 Å (3 O)", "from_the_defect_Å": 2.4, "in_the_perfect_film": "Zn at 1.90 Å (4 O), Zn at 1.92 Å (4 O), Zn at 2.01 Å (4 O), Zn at 2.06 Å (5 O)", "moved_from_there_Å": 0.95, "in_the_perfect_film_in_r²SCAN": {"C_Q_MHz": 2.03, "η": 0.17}, "C_Q_MHz": {"r²SCAN": -1.27, "LAK": -1.26, "HSE06": -1.26}, "η": {"r²SCAN": 0.81, "LAK": 0.76, "HSE06": 0.82}}, {"nucleus": "¹¹⁵In of atom 0", "is": "a metal with a share of the trapped electrons", "neighbours": "O at 2.15, 2.15, 2.23 and 2.34 Å; nearest metal Zn at 2.70 Å", "from_the_defect_Å": 2.08, "in_the_perfect_film": "O at 2.06, 2.13, 2.13, 2.22 and 2.28 Å; nearest metal Zn at 2.99 Å", "moved_from_there_Å": 0.06, "s_electrons_gained_in_r²SCAN": 0.1, "in_the_perfect_film_in_r²SCAN": {"C_Q_MHz": -226, "η": 0.36}, "C_Q_MHz": {"r²SCAN": -213, "LAK": -228, "HSE06": -226}, "η": {"r²SCAN": 0.28, "LAK": 0.26, "HSE06": 0.29}}, {"nucleus": "⁶⁷Zn of atom 30", "is": "a metal with a share of the trapped electrons", "neighbours": "O at 2.01, 2.02 and 2.05 Å; nearest metal In at 2.70 Å", "from_the_defect_Å": 1.18, "in_the_perfect_film": "O at 1.93, 2.09, 2.10, 2.12 and 2.22 Å; nearest metal Zn at 2.68 Å", "moved_from_there_Å": 0.78, "s_electrons_gained_in_r²SCAN": 0.09, "in_the_perfect_film_in_r²SCAN": {"C_Q_MHz": 15.8, "η": 0.5}, "C_Q_MHz": {"r²SCAN": -15.5, "LAK": -15.2, "HSE06": -15.5}, "η": {"r²SCAN": 0.34, "LAK": 0.33, "HSE06": 0.33}}], "other_atoms_within_4_Å": {"columns": "the atom (and its neighbours), its distance from the defect in Å, C_Q in MHz in the perfect film in r²SCAN, the same here in r²SCAN, LAK and HSE06, and η here in r²SCAN", "rows": ["In 7 (4 O, was 5 O) 1.93 -257 -304 -296 -322 0.77", "O 132 (InZn3, was InZn4) 2.58 -3.02 -1.84 -1.77 -1.93 0.48", "O 82 (In2Zn2) 2.83 3.28 4.11 3.83 4.32 0.12", "O 121 (InZn3) 2.90 0.65 -1.16 -1.07 -1.19 0.91", "O 86 (InZn3) 3.07 3.04 2.70 2.53 2.85 0.66", "O 115 (InZn3) 3.13 2.48 2.22 2.09 2.32 0.67", "Zn 41 (4 O) 3.20 -28.8 -25.5 -26.1 -26.7 0.83", "O 79 (In2Zn2) 3.21 2.69 -3.27 -3.02 -3.52 0.72", "Zn 52 (4 O) 3.36 23.9 24.0 24.4 24.5 0.72", "O 103 (In2Zn) 3.44 4.67 4.57 4.24 4.83 0.28", "Zn 21 (4 O) 3.45 17.6 12.3 12.6 12.7 0.73", "Zn 34 (4 O) 3.47 17.2 15.6 15.8 16.0 0.53", "In 11 (6 O) 3.52 133 77 76 81 0.92", "O 80 (InZn3) 3.55 -1.80 -2.02 -1.95 -2.16 1.00", "Zn 51 (4 O) 3.56 17.1 12.9 13.4 13.3 0.45", "O 94 (InZn3) 3.63 -2.93 -3.12 -2.95 -3.30 0.59", "Zn 69 (4 O) 3.69 -22.3 -23.5 -23.8 -24.4 0.95", "O 120 (Zn5) 3.78 2.04 2.91 2.79 2.93 0.35", "O 140 (InZn3) 3.80 1.30 -1.45 -1.39 1.47 0.93", "Zn 20 (4 O) 3.82 -14.9 29.6 30.1 30.0 0.17", "Zn 45 (4 O) 3.86 -19.7 -21.6 -22.0 -22.4 0.47", "O 128 (InZn3) 3.94 -3.71 -2.90 -2.74 -3.04 0.94"]}, "run_times": ["r²SCAN ground state, with core levels and field gradients, in VASP, 2 runs (152 to 153 atoms): 495 to 571 s each on 16 vCPUs (AMD EPYC, Intel Xeon).", "LAK ground state, with core levels and field gradients, in VASP (152 atoms): 768 s on 16 vCPUs (AMD EPYC).", "HSE06 ground state, with core levels and field gradients, in VASP (152 atoms): 2,116 s on 16 vCPUs (Intel Xeon)."]}